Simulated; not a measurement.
{"formula": "Ba2SrSeO6", "space_group": "Fm-3m", "property": "point defect", "of": {"defect": "K on Ba's site"}, "method": {"name": "r²SCAN supercell at one k-point, searched from several starting structures in PBEsol, corrected for its size, and set against HSE06's band edges", "program": "VASP 6.6.1, with our DFT code for the band edges and the permittivity, and pydefect 0.10.1 for the correction", "known_error": "Twenty-four acceptors' levels were 0.26 eV from measured ones on average, and mostly too deep, and localised holes were up to 0.8 eV too deep; formation energies were 0.5 eV off for Schottky and Frenkel pairs, nearly all in halides, and a like calculation of neutral oxygen vacancies was 0.8 eV off."}, "notes": ["Charges from +1 to −1 were calculated, in a supercell of 60 atoms whose images lie 10.3 Å apart. There, at one mean-value k-point, away from Γ, VASP relaxed nine defect structures with PBEsol, and then, with r²SCAN, the best at each charge that the defect held. A relaxation stops, often at its first step in the second functional, once it is predicted to gain under 4 meV more in the first or 8 meV in the second, and that gain is counted. One that runs out of steps may have up to 50 meV left. The size correction (after Kumagai and Oba) uses a static permittivity of 16.8.", "The remaining notes are on the crystal's structure and ground state.", "The gap in r²SCAN is typically 20 to 30% too narrow, by our tests."], "caution": "Some of these results are doubtful; see the notes after them.", "structure": {"cell": {"a": 8.379}, "sites": [["Ba", "8c", 0.25, 0.25, 0.25], ["Sr", "4a", 0, 0, 0], ["Se", "4b", 0.5, 0.5, 0.5], ["O", "24e", 0.2838, 0, 0]], "relaxed_in": "r²SCAN", "starting_structure": "a calculated one from the Materials Project"}, "values": {"host_band_gap_eV": 4.57, "stable_charges": [0, -1], "further_charges_may_be_stable": true, "transition_levels": [{"charges": "0/-1", "above_valence_band_eV": 0.85, "below_conduction_band_eV": 3.72, "kind": "hole localised at the defect"}], "formation_energy_with_fermi_level_at_valence_band_top_eV": {"+1": 1.93, "0": 1.72, "-1": 2.57}, "formation_energy_with_fermi_level_in_mid_gap_eV": 0.29, "growth_for_these_energies": {"favours_the_defect": "most", "chemical_potentials_from_elements_at_0_K_eV": {"K": -1.78, "Ba": -4.42}, "in_equilibrium_with": ["O₂ gas at 1000 K and 1 bar", "solid SrO from the Materials Project", "solid K₂SeO₄ from the Materials Project"]}, "unpaired_electrons": {"0": 1, "-1": 0}, "capture_of_a_carrier": {"charge_before": 0, "captures": "electron", "zero_phonon_line_eV": 3.72, "relaxation_energy_eV": 1.2, "mean_phonon_energy_meV": 62, "huang_rhys_factor": 19.5, "classical_barrier_to_nonradiative_capture_eV": 1.32, "emission_peak_if_radiative_eV": 2.52, "emission_width_at_300_K_eV": 0.7}}, "ground_state": {"method": "r²SCAN", "program": "our DFT code", "energy_above_hull_meV_per_atom": 0, "magnetic_order": "none"}, "notes_on_the_results": {"notes": ["Aligned by the mean electrostatic potential, HSE06's valence-band top lies 0.82 eV below r²SCAN's, and its conduction-band bottom 0.38 eV above r²SCAN's, whose gap is 3.37 eV with the supercell's settings. Unless it is said below, a deep level stays put while those edges move, so its depth changes by that edge's shift.", "At the level (0/−1) the hole is localised on a pair of O that were 2.55 Å apart. Its energy is taken from the orbital that it empties, in the distorted cell with that orbital filled, since r²SCAN would spread it out, and moves with the valence-band top from r²SCAN to HSE06. It isn't known whether the defect can turn positive, since no starting structure put a second hole into the first one's distortion.", "At a charge of −1, it has 12 O at 3.03 to 3.06 Å, 4 Sr at 3.56 Å and 4 Se at 3.67 Å, where Ba had 12 O at 2.98 Å, 4 Sr at 3.63 Å and 4 Se at 3.63 Å. At a charge of 0 the defect has the localised hole. It is shared by two O, which close from 2.55 to 2.25 Å and hold 45% and 42% of its orbital.", "At a charge of +1 it or the atoms near it can rearrange, but the best such structure that was found misses being stable by 0.21 eV where it comes nearest: it has 12 O at 2.74 to 3.27 Å, 4 Sr at 3.34 to 3.67 Å and 3 Se at 3.58 to 3.66 Å, where Ba had 12 O at 2.98 Å, 4 Sr at 3.63 Å and 4 Se at 3.63 Å (of which 1 Se is now 4.01 Å away), and two O have formed a bond of 1.51 Å.", "At a charge of 0 the defect can capture an electron from the conduction-band bottom, which frees 3.72 eV. The atoms then move, by 2.9 amu^½ Å in mass-weighted distance, and give 1.20 eV to phonons, so the emission peaks at 2.52 eV. Of that relaxation, 0.34 eV is the correction for the cell's size, mostly for the ions' polarisation beyond it. The motion and its forces are only those within the cell. By the forces that set off that motion, the phonons' mean energy is 62 meV, and so the Huang–Rhys factor is 20. That makes the band 0.64 eV wide at half its height in the cold, and 0.70 eV at 300 K. The two states' parabolas cross 1.3 eV up, which is the classical barrier to capture without light. Any error in HSE06's gap passes into these energies. Stiff modes rule the phonons' mean energy, so the Huang–Rhys factor is a lower bound. The electron is taken from its band's edge, though by this method it first traps itself in this crystal, by 0.89 eV, which would lower the zero-phonon line by as much. In our tests in GaN, this method's emission peaks were 0.15 to 0.9 eV too low.", "By this method a hole also traps itself in the perfect crystal, by 0.49 eV, so no more than the rest of its depth binds it to the defect.", "O₂ is taken as no richer than at 1000 K and 1 bar, and all else is at 0 K. With the Fermi level less than 2.00 eV below the conduction-band bottom its energy is below zero, so it would form until it had pushed the Fermi level back.", "Only the nearest neighbours are listed, so longer bonds may be left out. HSE06 often makes so wide a gap too narrow, by a few tenths of an eV or, in the widest, by over 2 eV, so levels may lie further from one edge or both than is given, and one just inside the true gap may be missed. The edges' error also passes into the formation energies of charged states, and of those with a shallow or localised carrier."]}, "run_times": {"this_property": ["Our DFT code, r²SCAN single point (10 atoms, 4×4×4 k-mesh): 4 s on 4 vCPUs (AMD EPYC 9R45).", "Our DFT code, HSE06 single point with band energies (10 atoms, 4×4×4 k-mesh, bands at 1 k-point): 20 s on 16 vCPUs (Intel Xeon).", "Our DFT code, r²SCAN single point with band energies (10 atoms, 5×5×5 k-mesh, bands at 4 k-points): 9 s on 4 vCPUs (Intel Xeon).", "Our DFT code, r²SCAN DFPT Γ-point phonons, permittivity and Born charges with their ground state (10 atoms, 4×4×4 k-mesh, further k-points of its own for the field's response): 54 s on 4 vCPUs (Intel Xeon Platinum 8488C).", "pydefect, finite-size charge corrections, 15 runs: 1 to 2 s each on 4 vCPUs (AMD EPYC), summing to 29 s.", "Its runs, timed or not, include those on the perfect crystal, and any on an element, but not those behind its hull of competing phases."]}}